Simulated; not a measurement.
{"formula": "C15H14N4O6", "space_group": "P-1", "property": "effective masses", "method": {"name": "r²SCAN+rVV10 without spin–orbit coupling or phonons, as the bare bands' conductivity masses, averaged over each edge's carriers at 300 K", "program": "The DFT code and BoltzTraP2 26.3.1"}, "notes": ["A carrier's mass is the harmonic mean over directions.", "The distance to the next band is the least at one k-point, among the states within 0.1 eV of the edge.", "A density-of-states mass gives the effective density of states at 300 K, and can lie under the conductivity mass where a band isn't parabolic.", "Values are capped at 50 mₑ. A heavier mass is only rough, and the interpolation's noise can make it far too light.", "Coordinates of k are in the reciprocal axes of the conventional cell."], "caution": "Some of these results are doubtful; see the notes after them.", "values": {"electron_mass_mₑ": 16, "electron_masses_by_direction_mₑ": {"at 25° from b": 8.2, "at 14° from [011]": 18, "at 16° from the normal to the bc plane": "over 50"}, "electron_density_of_states_mass_mₑ": 13, "effective_density_of_conduction_states_at_300_K_per_cm3": 1.1e+21, "conduction_bottom_at": "zone-boundary point k = (0, 0.5, −0.5)", "distance_to_the_next_conduction_band_eV": 0.0, "hole_mass_mₑ": 9.6, "hole_masses_by_direction_mₑ": {"at 5° from b": 3.8, "at 6° from the normal to the ab plane": 27, "normal to the bc plane": "over 50"}, "hole_density_of_states_mass_mₑ": 9.0, "effective_density_of_valence_states_at_300_K_per_cm3": 6.8e+20, "valence_top_at": "zone-boundary point k = (0.5, 0, 0.5)", "distance_to_the_next_valence_band_eV": 0.09}, "structure": {"cell": {"a": 7.928, "b": 7.912, "c": 12.942, "alpha": 91.5, "beta": 88.73, "gamma": 61.79}, "sites": [["C", "2i", 0.0168, 0.521, 0.3222], ["C", "2i", 0.0395, 0.6028, 0.2321], ["C", "2i", 0.0959, 0.7591, 0.0518], ["C", "2i", 0.1658, 0.4366, 0.3882], ["C", "2i", 0.2103, 0.6065, 0.2097], ["C", "2i", 0.1975, 1.0232, 0.2842], ["C", "2i", 0.2116, 0.1041, 0.1926], ["C", "2i", 0.3422, 0.4318, 0.3654], ["C", "2i", 0.3646, 0.5202, 0.2767], ["C", "2i", 0.3578, 0.9328, 0.3487], ["C", "2i", 0.3826, 0.0966, 0.1634], ["C", "2i", 0.3839, 0.4873, 0.8371], ["C", "2i", 0.456, 0.9929, 0.776], ["C", "2i", 0.4687, 0.0724, 0.6858], ["C", "2i", 0.5054, 0.3287, 0.4288], ["H", "2i", 0.0418, 0.1298, 0.9154], ["H", "2i", 0.0772, 0.3341, 0.8201], ["H", "2i", 0.0786, 0.6396, 0.0195], ["H", "2i", 0.1187, 0.4774, 0.6607], ["H", "2i", 0.0881, 0.1721, 0.1456], ["H", "2i", 0.1487, 0.8188, -0.0076], ["H", "2i", 0.1519, 0.3683, 0.4569], ["H", "2i", 0.2312, 0.5457, 0.8252], ["H", "2i", 0.2216, 0.8665, 0.4637], ["H", "2i", 0.3244, 0.9928, 0.7993], ["H", "2i", 0.3466, 0.1381, 0.6375], ["H", "2i", 0.4409, 0.3469, 0.8701], ["H", "2i", 0.358, 0.6799, 0.5956], ["H", "2i", 0.4075, 0.5848, 0.8884], ["O", "2i", -0.0108, 0.9823, 0.3946], ["O", "2i", 0.1128, 0.8937, 0.7533], ["O", "2i", 0.248, 0.2806, 0.0235], ["O", "2i", 0.2386, 0.6936, 0.1275], ["O", "2i", 0.4452, 0.841, 0.9602], ["O", "2i", 0.4682, 0.4749, 0.7355], ["N", "2i", 0.0152, 1.0374, 0.3094], ["N", "2i", 0.3503, 0.853, 0.4381], ["N", "2i", 0.3953, 0.1842, 0.0697], ["N", "2i", 0.4883, 0.2453, 0.5097]], "relaxed_in": "r²SCAN+rVV10", "starting_structure": "a measured one from the Crystallography Open Database"}, "ground_state": {"method": "r²SCAN+rVV10", "program": "dft", "energy_above_hull_meV_per_atom": 439, "magnetic_order": "none"}, "notes_on_the_results": {"notes": ["Electrons, whose edge lies at the zone-boundary point k = (0, 0.5, −0.5): 8.20 mₑ at 25° from b, 17.8 at 14° from [011] and 90 at 16° from the normal to the bc plane, with a harmonic mean of 15.9. Their density-of-states mass, with all bands and valleys, is 12.7 mₑ. At the edge's own wavevector, the next band lies 0.08 eV higher. Among the states within 0.1 eV of the edge, that vertical distance falls to zero.", "Holes, whose edge lies at the zone-boundary point k = (0.5, 0, 0.5): 3.81 mₑ at 5° from b, 27.1 at 6° from the normal to the ab plane and 73 normal to the bc plane, with a harmonic mean of 9.59. Their density-of-states mass, with all bands and valleys, is 9.03 mₑ. At the edge's own wavevector, the next band lies 0.19 eV lower. Among the states within 0.1 eV of the edge, that vertical distance falls to about 0.09 eV.", "HSE06 puts the conduction bottom at zone-boundary point k = (0.5, 0.5, 0), so the electrons' masses may differ from these.", "HSE06 puts the valence top at zone-boundary point k = (0, 0, 0.5), so the holes' masses may differ from these.", "The remaining notes are on the crystal's structure and ground state.", "The crystal's relaxation moved far from the starting structure.", "Its volume ends 8% smaller and its cell's c ends 7% shorter than in the measured structure from which it began. The calculation leaves out thermal and zero-point expansion.", "In our tests on crystals of molecules, so narrow a gap in r²SCAN+rVV10 was typically 25 to 40% narrower than HSE06's, which may itself be too narrow."], "on_the_method": {"known_error": "We have no test on crystals of molecules or on bands as narrow as its electrons' and holes', whose masses depend strongly on the functional, and whose real carriers often hop as small polarons."}}, "run_times": {"this_property": ["r²SCAN+rVV10 single point with band energies, 6 runs (78 atoms, 18 k-points): from 16 s (bands at 1 k-point) to 3.5 min (bands at 320 k-points) on 16 vCPUs, summing to 7.6 min.", "BoltzTraP2, band interpolation and Boltzmann transport (78 atoms, 8 bands, 388 irreducible k-points): 7 s on 4 vCPUs (Intel Xeon).", "Together these used 2.0 vCPU-hours."]}}